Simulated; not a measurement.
{"formula": "MgHf4Zn", "space_group": "P4/mmm", "property": "electric field gradients and quadrupole couplings", "method": {"name": "r²SCAN", "program": "dft", "known_error": "In our tests on 74 crystals, 83 quadrupole couplings of various elements lay typically 10% from the measured ones, and within 25% four times in five, though small ones can be far off."}, "notes": ["The gradients are for atoms at rest. Vzz is the tensor's principal value of largest size. A coupling is the size of eQVzz/h, for the isotope's tabulated quadrupole moment Q (Stone, IAEA, INDC(NDS)-0833, 2021). A site's number counts its element's sites in the structure's order.", "Spin–orbit coupling is left out, which can move the gradients at and beside Hf. In our tests it moved some heavy elements' by next to nothing, and Bi's in Bi₂Se₃ by over half."], "caution": "Some of these results are doubtful; see the notes after them.", "values": {"sites": {"Mg": {"Vzz_1e21_V_per_m2": -0.84, "asymmetry": 0.0, "isotope": "25Mg", "quadrupole_coupling_size_MHz": 4.04, "highest_NQR_line_MHz": 1.21}, "Hf1": {"Vzz_1e21_V_per_m2": 1.86, "asymmetry": 0.0, "isotope": "177Hf", "quadrupole_coupling_size_MHz": 151, "highest_NQR_line_MHz": 32.4}, "Hf2": {"Vzz_1e21_V_per_m2": 7.65, "asymmetry": 0.0, "isotope": "177Hf", "quadrupole_coupling_size_MHz": 623, "highest_NQR_line_MHz": 134}, "Zn": {"Vzz_1e21_V_per_m2": -0.92, "asymmetry": 0.0, "Vzz_axis": "along c", "isotope": "67Zn", "quadrupole_coupling_size_MHz": 2.72, "highest_NQR_line_MHz": 0.815}}}, "structure": {"cell": {"a": 3.189, "c": 12.385}, "sites": [["Mg", "1a", 0, 0, 0], ["Hf", "2g", 0, 0, 0.3558], ["Hf", "2h", 0.5, 0.5, 0.1883], ["Zn", "1d", 0.5, 0.5, 0.5]], "relaxed_in": "r²SCAN", "starting_structure": "a calculated one from the Alexandria database"}, "ground_state": {"method": "r²SCAN", "program": "dft", "energy_above_hull_meV_per_atom": 21, "magnetic_order": "none"}, "notes_on_the_results": {"notes": ["At Mg, Hf1 and Hf2, a coarser mesh of k-points may change the gradient by up to a quarter, or by 0.04 × 10²¹ V/m² where it is small."]}, "run_times": {"this_property": ["r²SCAN single point with electric field gradients (6 atoms, 3,240 k-points): 21 s on 16 vCPUs (AMD EPYC).", "r²SCAN single point with electric field gradients (6 atoms, 1,536 k-points): 33 s on 4 vCPUs (AMD EPYC).", "Together these used 7.8 vCPU-minutes."]}}